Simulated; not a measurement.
{"formula": "Ba2FeS3", "space_group": "Pnma", "property": "Bader charges", "method": {"name": "r²SCAN+rVV10, with Bader's analysis of the density", "program": "our DFT code", "known_error": "In our tests on over 100 crystals, our DFT code's and VASP's mean charges of an element differed by 0.01 e in the median, and by about 0.3 e at most, in perchlorates, where our DFT code's match a calculation with all the electrons."}, "notes": ["Sites are numbered by element in the order of the structure's list, and are given only where an element's atoms differ by 0.05 e or more.", "A Bader charge is not an oxidation state: in a salt it's usually smaller, and in an alloy it also counts how the atoms share the space.", "Our own script averages the atoms' charges, and gives any maximum of the density on a bond between two like atoms of a non-metal or metalloid to those atoms.", "The remaining notes are on the crystal's structure and ground state.", "r²SCAN's large moments can open a gap in a chalcogenide or pnictide of Fe, Co or Ni that is really a metal, as FeSe is, though a real gap may also be over twice as wide.", "r²SCAN+rVV10 can choose the wrong magnetic order, or give one to a crystal that really has none.", "r²SCAN puts the magnetic metals Cr, Fe and Co too low in energy beside many of their compounds, so this crystal's energy above the hull may be too high."], "values": {"mean_charges_e": {"Ba": 1.46, "Fe": 0.97, "S": -1.3}, "charges_of_unlike_sites_e": {"S1": -1.32, "S2": -1.3, "S3": -1.26}, "mean_basin_volumes_Å3": {"Ba": 26.3, "Fe": 13.3, "S": 30.5}}, "structure": {"cell": {"a": 8.638, "b": 4.284, "c": 17.022}, "sites": [["Ba", "4c", 0.0891, 0.25, 0.2093], ["Ba", "4c", 0.2505, 0.25, 0.9527], ["Fe", "4c", 0.1276, 0.25, 0.6338], ["S", "4c", 0.1726, 0.25, 0.7698], ["S", "4c", 0.3648, 0.25, 0.5688], ["S", "4c", 0.4868, 0.25, 0.1054]], "relaxed_in": "r²SCAN+rVV10", "starting_structure": "a calculated one from the Open Quantum Materials Database"}, "ground_state": {"method": "r²SCAN+rVV10", "program": "our DFT code", "energy_above_hull_meV_per_atom": 21, "magnetic_order": "antiferromagnetic"}, "notes_on_the_results": {"notes": ["The remaining notes are on the crystal's structure and ground state.", "Another structure of this formula, one from the Materials Project in space group Pnma too but with its atoms arranged differently, lies 10 meV per atom below the crystal."]}, "run_times": {"this_property": ["Our DFT code, r²SCAN+rVV10 single point with Bader charges (48 atoms, 36 k-points, spin-polarised): 2.4 min on 16 vCPUs (AMD EPYC)."]}}